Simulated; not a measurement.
{"formula": "BaIrZn2", "space_group": "Cmcm", "property": "Bader charges", "method": {"name": "r²SCAN, with Bader's analysis of the density", "program": "our DFT code", "known_error": "In our tests on over 100 crystals, our DFT code's and VASP's mean charges of an element differed by 0.01 e in the median, and by about 0.3 e at most, in perchlorates, where our DFT code's match a calculation with all the electrons."}, "notes": ["A Bader charge is not an oxidation state: in a salt it's usually smaller, and in an alloy it also counts how the atoms share the space.", "Our own script averages the atoms' charges, and gives any maximum of the density on a bond between two like atoms of a non-metal or metalloid to those atoms.", "Electrons between the atoms, as in an electride, count as an atom's unless the density has a maximum there.", "The values leave out spin–orbit coupling."], "values": {"mean_charges_e": {"Ba": 1.2, "Ir": -1.36, "Zn": 0.08}, "mean_basin_volumes_Å3": {"Ba": 28.5, "Ir": 26.6, "Zn": 18.5}}, "structure": {"cell": {"a": 4.243, "b": 11.573, "c": 7.505}, "sites": [["Ba", "4c", 0, 0.0503, 0.25], ["Ir", "4c", 0, 0.7821, 0.25], ["Zn", "8f", 0, 0.3093, 0.0645]], "relaxed_in": "r²SCAN", "starting_structure": "a calculated one from the Alexandria database"}, "ground_state": {"method": "r²SCAN", "program": "our DFT code", "energy_above_hull_meV_per_atom": 51, "magnetic_order": "none"}, "run_times": {"this_property": ["Our DFT code, r²SCAN single point with Bader charges (8 atoms, 540 k-points): 39 s on 4 vCPUs (AMD EPYC)."]}}